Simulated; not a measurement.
{"formula": "Sc6Ni2Ru", "space_group": "Immm", "property": "Bader charges", "method": {"name": "r²SCAN, with Bader's analysis of the density", "program": "our DFT code", "known_error": "In our tests on over 100 crystals, our DFT code's and VASP's mean charges of an element differed by 0.01 e in the median, and by about 0.3 e at most, in perchlorates, where our DFT code's match a calculation with all the electrons."}, "notes": ["Sites are numbered by element in the order of the structure's list, and are given only where an element's atoms differ by 0.05 e or more.", "A Bader charge is not an oxidation state: in a salt it's usually smaller, and in an alloy it also counts how the atoms share the space.", "Our own script averages the atoms' charges, and gives any maximum of the density on a bond between two like atoms of a non-metal or metalloid to those atoms.", "Electrons between the atoms, as in an electride, count as an atom's unless the density has a maximum there."], "caution": "The crystal's structure or ground state is in some doubt; see the notes after the results.", "values": {"mean_charges_e": {"Sc": 1.22, "Ni": -1.84, "Ru": -3.06}, "charges_of_unlike_sites_e": {"Ni1": -1.73, "Ni2": -1.94, "Ru1": -2.9, "Ru2": -3.21}, "mean_basin_volumes_Å3": {"Sc": 13.7, "Ni": 23.2, "Ru": 36.1}, "electrons_outside_the_atoms_per_formula_unit": 0.59}, "structure": {"cell": {"a": 8.582, "b": 8.81, "c": 8.984}, "sites": [["Sc", "8l", 0, 0.1752, 0.2006], ["Sc", "8m", 0.322, 0, 0.2573], ["Sc", "8n", 0.3113, 0.2638, 0], ["Ni", "4e", 0.1492, 0, 0], ["Ni", "4g", 0, 0.3756, 0], ["Ru", "2b", 0, 0.5, 0.5], ["Ru", "2c", 0.5, 0.5, 0]], "relaxed_in": "r²SCAN", "starting_structure": "a calculated one from the Alexandria database"}, "ground_state": {"method": "r²SCAN", "program": "our DFT code", "energy_above_hull_meV_per_atom": 20, "magnetic_order": "ferromagnetic", "kind_of_order_is_decided_in_this_method": false}, "notes_on_the_results": {"notes": ["The density has maxima away from the nuclei, whose 0.59 electrons per formula unit belong to no atom.", "The basins leave out 3% of the cell, where the density is under 0.001 electrons per bohr³ or belongs to no atom.", "The remaining notes are on the crystal's structure and ground state.", "The magnetic order is undecided, since the lowest states are too close to rank with confidence. DFT often gives a metal weak moments that the real one lacks, so this one's may not be real."]}, "run_times": {"this_property": ["Our DFT code, r²SCAN single point with Bader charges (18 atoms, 256 k-points, spin-polarised): 1.9 min on 16 vCPUs (AMD EPYC)."]}}